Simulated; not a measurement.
{"formula": "Mg2MnIrO6", "space_group": "R3", "property": "relaxed structure and formation energy", "method": {"name": "r²SCAN+U (U = 1.7 eV on Mn)", "program": "Our DFT code, and our DFT code for spin–orbit coupling, in r²SCAN's locally collinear form", "known_error": "On oxides and halides with a U in our tests, it missed measured formation enthalpies by 0.03 eV per atom and volumes by 1% on average. Its competing phases and elements may have used any of our builds. Put on one zero, their energies agreed within 0.13 meV per atom in nine of ten, but about one magnetic run in fifty ended in another state."}, "notes": ["A learned potential took the relaxation's first steps, and DFT finished it. No distortion of lower symmetry was looked for, except any that an order of spins or orbitals brings, so the crystal may be unstable against one.", "The values with spin–orbit coupling rest on a further run, with no atom moved and the spins started along c. All the others leave it out. In our tests on six compounds, our DFT code and VASP differed by 0.01 eV per atom on average in the coupling's effect on the formation energy.", "The hull is built from a list of measured and predicted phases of these elements, in the same method. Most of those were relaxed by a learned potential and then loosely by DFT, which in a few left the potential's cell as it was.", "The energies of the metals with a U, and of O₂, F₂ and Cl₂, each have a shift that is fitted to measured formation enthalpies.", "A label such as Mg1 counts that element's sites, in the structure's order.", "The formation energy is relative to hcp Mg, Mn's fitted energy, fcc Ir and O₂'s fitted energy.", "The magnetic orders were compared without spin–orbit coupling, which is strong on Ir, and can change which is lowest.", "r²SCAN+U can choose the wrong magnetic order, or give one to a crystal that really has none."], "caution": "Some of these results are doubtful; see the notes after them.", "structure": {"cell": {"a": 5.074, "c": 13.585}, "sites": [["Mg", "3a", 0, 0, 0], ["Mg", "3a", 0, 0, 0.4983], ["Mn", "3a", 0, 0, 0.206], ["Ir", "3a", 0, 0, 0.7029], ["O", "9b", 0.0422, 0.3539, 0.7757], ["O", "9b", 0.0403, 0.6878, 0.2749]], "relaxed_in": "r²SCAN+U (U = 1.7 eV on Mn)", "before_relaxation": {"source": "a calculated one from the Alexandria database", "space_group": "R3", "cell": {"a": 5.173, "c": 13.902}, "sites": [["Mg", "3a", 0, 0, 0], ["Mg", "3a", 0, 0, 0.4966], ["Mn", "3a", 0, 0, 0.2074], ["Ir", "3a", 0, 0, 0.7005], ["O", "9b", 0.0369, 0.3467, 0.7712], ["O", "9b", 0.0408, 0.6767, 0.2741]]}}, "values": {"formation_energy_eV_per_atom": -2.037, "energy_above_hull_meV_per_atom": 96, "band_gap_eV": 0.0, "states_at_fermi_level_per_eV_per_atom": 0.27, "unenhanced_sommerfeld_coefficient_mJ_per_K2_per_mol_of_atoms": 0.64, "density_g_per_cm3": 6.44, "volume_Å3_per_atom": 10.1, "magnetic_order": "ferrimagnetic", "kind_of_order_is_decided_in_this_method": true, "net_moment_μB_per_formula_unit": 2.0, "formation_energy_with_spin_orbit_eV_per_atom": -2.049, "band_gap_with_spin_orbit_eV": 0.0, "states_at_fermi_level_with_spin_orbit_per_eV_per_atom": 0.21, "dimensions_of_bonding": 3, "is_polar": true, "nearest_neighbours_Å": {"Mn–O": 1.94, "Ir–O": 1.97, "Mg–O": 2.01}, "neighbours": {"Mg1": "6 O (3 at 2.01 and 3 at 2.13 Å) [MgO₆ octahedron, angles 77 to 105°]", "Mg2": "6 O (3 at 2.01 and 3 at 2.15 Å) [MgO₆ octahedron, angles 77 to 107°]", "Mn": "6 O (3 at 1.94 and 3 at 2.02 Å) [MnO₆ octahedron, angles 82 to 99°]", "Ir": "6 O (3 at 1.97 and 3 at 2.01 Å) [IrO₆ octahedron, angles 83 to 97°]", "O1": "1 Ir at 1.97 Å, 2 Mg at 2.01 and 2.13 Å and 1 Mn at 2.02 Å", "O2": "1 Mn at 1.94 Å, 1 Ir at 2.01 Å and 2 Mg at 2.01 and 2.15 Å"}, "shortest_distances_of_other_pairs_Å": {"Mg–Ir": 2.78, "Mg–Mn": 2.8, "Mn–Ir": 3.68, "Mg–Mg": 3.69}, "lowest_mixture_of_other_formulas": [{"formula": "Mg2MnO4", "space_group": "P4_122", "share_of_atoms": 0.7, "formation_energy_eV_per_atom": -2.598, "structure_is_by_analogy": true}, {"formula": "IrO2", "space_group": "P4_2/mnm", "share_of_atoms": 0.3, "formation_energy_eV_per_atom": -1.048, "structure_is_from": "the Materials Project"}], "energy_above_that_mixture_meV_per_atom": 96}, "notes_on_the_results": {"notes": ["The states at the Fermi level are averaged over about 0.1 eV. Its bands overlap so little that this average may be what gives it most of them, so they and the Sommerfeld coefficient are only rough.", "Through its 6 O, Mg1 shares a face with 1 Mn, edges with 3 Ir, and corners with 6 Mg (Mg–O–Mg 126 to 127°) and 3 Mn. Through its 6 O, Mg2 shares a face with 1 Ir, edges with 3 Mn, and corners with 6 Mg (Mg–O–Mg 126 to 127°) and 3 Ir. Through its 6 O, Mn shares a face with 1 Mg, edges with 3 Mg, and corners with 3 Mg and 6 Ir. Through its 6 O, Ir shares a face with 1 Mg, edges with 3 Mg, and corners with 3 Mg and 6 Mn.", "Another structure of this formula, one from the Materials Project in space group P2_1/c, lies 16 meV per atom above the crystal.", "Occupations of the d shells' natural orbitals, out of 1 for each spin, with U = 1.7 eV on Mn: Mn, majority 0.99 × 3, 0.66 × 2 and minority 0.23 × 2, 0.09, 0.08 × 2.", "The electrons with a U may settle in several states, and this is the lowest that a search found in this cell.", "It has no gap, as the valence and conduction bands overlap, by at least 0.16 eV.", "With spin–orbit coupling it has no gap, as the valence and conduction bands, of both spins together, overlap by at least 0.31 eV. Without it there is none, as they overlap by at least 0.16 eV. The two overlaps come from different k-points, so a change in them needn't all be the coupling's.", "The crystal comes out as a metal with its U, which suits insulators: a U favours moments, and an order of charges or orbitals that would open a gap can be missed.", "That build's U acts on slightly different orbitals, and its runs started from the ground state's moments, but not from its filling of the orbitals. Of the runs with and without the coupling, our DFT code warned, as it usually does for a metal with a U, that a state with another order of spins, orbitals or charges may be lower and have a gap.", "With spin–orbit coupling, Ir's spin density can point many ways within each atom, and r²SCAN has no unique form for that. The run with it takes the locally collinear form, which follows the spin's direction at each point. The gap and Ir's spin can depend strongly on that choice, and on the code. The projected form, which is our DFT code's default and takes only the spin along one axis, tends to give narrower gaps, and the multicollinear form wider ones. None is known to be the most accurate. We haven't tested this form's energies or densities of states against another code."]}, "run_times": {"relaxation_and_ground_state": ["The learned potential PET-OMat, first guess at the structure, which DFT may not use (10 atoms): 10 s on 4 vCPUs (AMD EPYC).", "Our DFT code, r²SCAN+U single point (10 atoms, 98 k-points, spin-polarised): 1.8 min on 4 vCPUs (AMD EPYC).", "Our DFT code, r²SCAN+U search for the lowest filling of the orbitals, 2 runs (10 atoms, 3×3×3 k-mesh, spin-polarised, light settings): 10 s each on 4 vCPUs (AMD EPYC).", "Our DFT code, r²SCAN+U single point, 19 runs (10 atoms, spin-polarised): from 9 s (4×4×4 k-mesh, light settings) to 25 s (98 k-points) on 4 vCPUs (AMD EPYC), summing to 5.6 min.", "Our DFT code, r²SCAN+U single point, 11 runs (spin-polarised): from 9 s (20 atoms, 108 k-points, light settings) to 2.8 min (40 atoms, 256 k-points) on 16 vCPUs (AMD EPYC), summing to 8.1 min.", "Our DFT code, r²SCAN+U relaxation, 3 runs (spin-polarised): from 22 s (10 atoms, 432 k-points, 6 steps) to 4.1 min (40 atoms, 108 k-points, 11 steps) on 16 vCPUs (AMD EPYC), summing to 5.7 min.", "Our DFT code, r²SCAN+U single point with band energies, 6 runs (10 atoms, 1,024 k-points, spin-polarised): from 21 s (bands at 15 k-points) to 39 s (bands at 671 k-points) on 16 vCPUs, summing to 3.0 min.", "Our DFT code, r²SCAN+U single point with band energies (10 atoms, 6×6×6 k-mesh, bands at 18 k-points, with the density of states on a finer mesh, spin-polarised): 6.7 min on 4 vCPUs (Intel Xeon).", "Our DFT code, r²SCAN+U+SOC single point with band energies (10 atoms, 6×6×6 k-mesh, bands at 18 k-points, with a search for the band edges over many further k-points, with the density of states on a finer mesh): 17 min on 4 vCPUs (Intel Xeon).", "Together these used 6.6 vCPU-hours."]}}